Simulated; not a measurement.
{"formula": "CdAl4P4Se", "space_group": "R3m", "property": "vacancy", "of": {"defect": "Se vacancy", "charge": 0}, "method": {"name": "r²SCAN supercell, relaxed in a fixed cell", "program": "dft", "known_error": "In 25 pure metals the vacancy's energy was 0.3 eV from the measured one on average and up to 1.1 eV off, and five vacancies other than O's in compounds with a gap were 0.2 to 1.1 eV too low; no alloy or metallic compound was checked, and of magnetic compounds only two oxides, whose O vacancies were 0.3 and 0.9 eV too high."}, "notes": ["It is in a supercell of 70 atoms that repeats every 10.4 Å.", "In the compound the chemical potential of Se is at most its element's, and wherever it is lower, the vacancy costs less by as much.", "Only the neutral defect was calculated, though in a crystal with a gap a charged one may cost less.", "The remaining notes are on the crystal's structure and ground state.", "The gap in r²SCAN is typically 20 to 30% too narrow, by our tests."], "values": {"formation_energy_with_its_atom_put_in_its_element_eV": 2.21, "the_same_with_no_atom_moved_eV": 3.59, "element_as": "trigonal Se (space group P3_121)", "change_of_net_moment_muB": 0.0}, "structure": {"cell": {"a": 3.923, "c": 49.153}, "sites": [["Cd", "3a", 0, 0, 0], ["Al", "3a", 0, 0, 0.1938], ["Al", "3a", 0, 0, 0.3992], ["Al", "3a", 0, 0, 0.5909], ["Al", "3a", 0, 0, 0.7965], ["P", "3a", 0, 0, 0.0507], ["P", "3a", 0, 0, 0.2423], ["P", "3a", 0, 0, 0.4477], ["P", "3a", 0, 0, 0.845], ["Se", "3a", 0, 0, 0.6396]], "relaxed_in": "r²SCAN", "starting_structure": "a calculated one, made by putting other elements into a structure from the Materials Project or the Crystallography Open Database and relaxing it with the learned potential PET-OMat"}, "ground_state": {"method": "r²SCAN", "program": "dft", "energy_above_hull_meV_per_atom": 32, "magnetic_order": "none"}, "notes_on_the_results": {"notes": ["Relaxing moves the nearest atoms: 1 Al by 0.14 Å outwards; 3 Cd by 0.57 Å inwards. The distances that shorten by 0.4 Å or more, to under 3.6 Å, are 3 Cd–Cd from 3.92 to 2.92 Å.", "The crystal's gap in r²SCAN is 1.87 eV, and the vacancy leaves no level deep in it, and no free electrons or holes. Its filled levels lie in the valence band or near it, so any electrons that it frees lie that low, which doesn't rule out a deep donor.", "A learned potential (PET-OMat) gave DFT its first guess, and found no other low minimum by pushing the atoms around this vacancy. From the undistorted crystal, DFT reached the same energy."]}, "run_times": {"this_property": ["The learned potential PET-OMat, relaxations of a supercell with a vacancy (69 atoms, 1 defect position): 45 s on 16 vCPUs (Intel Xeon).", "r²SCAN relaxation in a fixed cell, 2 runs (4 k-points, 5 steps): 12 s (70 atoms) and 42 s (69 atoms) on 16 vCPUs.", "r²SCAN relaxation in a fixed cell (69 atoms, 4 k-points, 8 steps): 99 s on 4 vCPUs (Intel Xeon 6975P-C).", "r²SCAN single point, 4 runs (69 atoms): from 23 s to 45 s (both of those: 4 k-points, spin-polarised) on 16 vCPUs, summing to 2.3 min.", "r²SCAN single point, 4 runs: from 9 s (10 atoms, 28 k-points) to 3.6 min (69 atoms, 4 k-points, spin-polarised) on 4 vCPUs, summing to 4.8 min.", "Together these used 89 vCPU-minutes.", "Its runs, timed or not, include those on the perfect crystal, but not any shared ones behind its element's energy."]}}